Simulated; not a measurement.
{"formula": "CaSnO3", "space_group": "Pnma", "property": "barrier to an ion's migration", "of": {"ion": "Ca", "charge": 2, "mechanism": "vacancy", "path": "the easiest that leads in all three directions"}, "method": {"name": "r²SCAN in a supercell, on paths from nudged elastic bands in the learned potential PET-MAD", "program": "The DFT code, with UPET 0.3.1 and ASE 3.30 for the paths", "known_error": "For doubly charged ions in crystals without moments we have compared only four barriers with measurements, which plain r²SCAN missed by 0.1 to 0.3 eV, three of them too low; the highest of those barriers is about 2.7 eV."}, "notes": ["The barrier is the least energy, above the lowest form of one isolated vacancy, at which the hops that were found join into one network in three directions. The energy to make the vacancy, its binding to other defects, and zero-point motion are left out.", "The supercell has 80 atoms and repeats every 11.0 Å, with the crystal's lattice held. The vacancy is made by removing Ca²⁺, against a uniform background charge, so no polaron goes with it.", "The potential's own values and the size corrections come from structures that the learned potential PET-MAD relaxed and DFT didn't. The potential was trained on r²SCAN, and has no notion of charge.", "Each energy has its own size correction, for the strain between the defect and its periodic copies, which the potential finds in a cell of 320 atoms. By a sum over point charges, the charge's interaction with its copies makes the barrier too high by about 0.9 eV divided by the static permittivity, which wasn't calculated.", "Fixed settings of the search for hops, unless a run says otherwise: BFGS relaxes the defect's forms to 0.015 eV/Å or for 150 steps, whichever comes first. A band starts with 5 to 9 images between its ends, and has springs of 1 eV/Å² and the improved tangent. FIRE moves it to 0.3 eV/Å or for 25 steps, and then, with its top image climbing and looser limits for the others, to 0.04 eV/Å or for 80 steps. A band that passes a resting place is split there. A top image that hasn't settled is then moved on its own, by BFGS. A hop is given up if its ends relax to other places, if over 0.12 eV/Å is left on its top image, or if an atom jumps over 2.2 Å between images. In a larger cell BFGS relaxes each form and saddle to 0.01 eV/Å or for 110 steps, with a saddle kept from moving along its band. Any band still running 120 minutes into the search is stopped, and so is any relaxation at 180 minutes.", "Fixed settings of DFT's correction of a hop: it takes up to 10 quasi-Newton steps, which start from the potential's force constants and move no atom over 0.2 Å. They end once the next is predicted to change the energy by under 0.02 eV, or 0.06 after the last that is allowed, and that change is added. A saddle whose first forces reach 0.15 eV/Å (rms) is also tested by a step off it.", "The values leave out spin–orbit coupling.", "The remaining notes are on the crystal's structure and ground state.", "The gap in r²SCAN is typically 20 to 30% too narrow, by our tests."], "caution": "Some of these results are doubtful; see the notes after them.", "values": {"barrier_in_all_three_directions_eV": 3.01, "hops_calculated_in_DFT": [{"between": "two Ca sites", "length_Å": 4.07, "direction": "along ⟨101⟩", "saddle_above_the_lowest_form_eV": 2.99}, {"between": "two Ca sites", "length_Å": 4.0, "saddle_above_the_lowest_form_eV": 3.01}], "neighbours_of_the_moving_ion": {"at_the_limiting_saddle": "4 O at 2.12 to 2.30 Å and 4 Sn at 2.90 to 2.96 Å", "nearest_other_atom_there": "O at 2.92 Å", "nearest_O_there_had_they_not_moved": "1.64 to 2.42 Å", "nearest_O_when_it_is_on_its_lattice_site": "6 at 2.32 to 2.62 Å"}, "size_correction_in_the_barrier_eV": -0.05, "by_the_learned_potential_alone": {"barrier_in_all_three_directions_eV": 3.06, "energies_along_the_limiting_hop_without_size_correction_eV": [0.01, 0.37, 1.29, 2.4, 3.11, 2.45, 1.33, 0.39, 0.0], "limiting_hop_bows_by_Å": 0.2}}, "structure": {"cell": {"a": 5.684, "b": 7.894, "c": 5.513}, "sites": [["Ca", "4c", 0.0533, 0.25, 0.4859], ["Sn", "4a", 0, 0, 0], ["O", "4c", 0.4615, 0.25, 0.6034], ["O", "8d", 0.2012, 0.5542, 0.6978]], "relaxed_in": "r²SCAN", "starting_structure": "a measured one from the Crystallography Open Database"}, "ground_state": {"method": "r²SCAN", "program": "dft", "energy_above_hull_meV_per_atom": 0, "magnetic_order": "none"}, "notes_on_the_results": {"notes": ["For the vacancy, DFT's energy is that of a structure which the potential relaxed and DFT didn't, since DFT's forces on it were already small.", "On the potential's vacancy and saddle, r²SCAN found forces of 0.07 eV/Å (rms). Relaxing the saddle in r²SCAN moved atoms by up to 0.04 Å. That took 1 step for the saddle.", "The easiest path, which crosses the crystal along a, takes 2.99 eV, by a calculation that rests partly on structures which only the potential relaxed.", "The potential's own barrier is rough, as any over 3 eV is, since a potential learns few cells that are so squeezed.", "In the supercell the potential has 3.02 eV for the saddle that limits its own easiest path, and on the same structures, with no atom moved, a second potential, PET-OMat, has 2.94 eV.", "The search follows a limited number of forms and hops, and can miss a lower path. Of 6 candidate hops, 3 were followed to a saddle."]}, "run_times": {"this_property": ["The learned potential PET-MAD, relaxations and nudged elastic bands for a vacancy's hops (79 atoms, at least 3 paths, minima and saddles relaxed again with 319 atoms): 2.0 min on 16 vCPUs (Intel Xeon).", "The learned potential PET-MAD, finite-difference Hessian to precondition DFT's steps, 3 runs (79 atoms): 78 to 82 s each on 4 vCPUs (AMD EPYC), summing to 4.0 min.", "r²SCAN single point, 5 runs (79 atoms, 1 k-point, charged cell): 21 to 36 s each on 4 vCPUs (AMD EPYC), summing to 2.3 min.", "Together these used 57 vCPU-minutes."]}}